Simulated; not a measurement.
{"formula": "RbNa5Be8O11", "space_group": "P-1", "property": "electric field gradients and quadrupole couplings", "method": {"name": "r²SCAN", "program": "dft", "known_error": "In our tests on 74 crystals, 83 quadrupole couplings of various elements lay typically 10% from the measured ones, and within 25% four times in five, though small ones can be far off."}, "notes": ["The gradients are for atoms at rest. Vzz is the tensor's principal value of largest size. A coupling is the size of eQVzz/h, for the isotope's tabulated quadrupole moment Q (Stone, IAEA, INDC(NDS)-0833, 2021). A site's number counts its element's sites in the structure's order.", "The remaining notes are on the crystal's structure and ground state.", "The gap in r²SCAN is typically 20 to 30% too narrow, by our tests."], "caution": "Some of these results are doubtful; see the notes after them.", "values": {"sites": {"Rb": {"Vzz_1e21_V_per_m2": 6.93, "asymmetry": 0.49, "isotope": "87Rb", "quadrupole_coupling_size_MHz": 22.4, "highest_NQR_line_MHz": 11.6}, "Na1": {"Vzz_1e21_V_per_m2": -2.02, "asymmetry": 0.08, "Vzz_axis": "towards a neighbouring O", "isotope": "23Na", "quadrupole_coupling_size_MHz": 5.07, "highest_NQR_line_MHz": 2.54}, "Na2": {"Vzz_1e21_V_per_m2": 1.0, "asymmetry": 0.94, "Vzz_axis": "at 54° to its shortest bond (to O)", "isotope": "23Na", "quadrupole_coupling_size_MHz": 2.52, "highest_NQR_line_MHz": 1.43}, "Na3": {"Vzz_1e21_V_per_m2": -1.67, "asymmetry": 0.68, "Vzz_axis": "towards a neighbouring O", "isotope": "23Na", "quadrupole_coupling_size_MHz": 4.21, "highest_NQR_line_MHz": 2.26}, "Na4": {"Vzz_1e21_V_per_m2": -1.72, "asymmetry": 0.22, "Vzz_axis": "towards a neighbouring O", "isotope": "23Na", "quadrupole_coupling_size_MHz": 4.32, "highest_NQR_line_MHz": 2.18}, "Na5": {"Vzz_1e21_V_per_m2": -1.77, "asymmetry": 0.72, "Vzz_axis": "at 21° to its shortest bond (to O)", "isotope": "23Na", "quadrupole_coupling_size_MHz": 4.44, "highest_NQR_line_MHz": 2.4}, "Be1": {"Vzz_1e21_V_per_m2": 0.34, "asymmetry": 0.54, "isotope": "9Be", "quadrupole_coupling_size_MHz": 0.433, "highest_NQR_line_MHz": 0.227}, "Be2": {"Vzz_1e21_V_per_m2": 0.31, "asymmetry": 0.64, "isotope": "9Be", "quadrupole_coupling_size_MHz": 0.394, "highest_NQR_line_MHz": 0.21}, "Be3": {"Vzz_1e21_V_per_m2": 1.21, "asymmetry": 0.2, "isotope": "9Be", "quadrupole_coupling_size_MHz": 1.55, "highest_NQR_line_MHz": 0.781}, "Be4": {"Vzz_1e21_V_per_m2": 1.27, "asymmetry": 0.2, "isotope": "9Be", "quadrupole_coupling_size_MHz": 1.62, "highest_NQR_line_MHz": 0.816}, "Be5": {"Vzz_1e21_V_per_m2": 0.143, "asymmetry": 0.67, "isotope": "9Be", "quadrupole_coupling_size_MHz": 0.183, "highest_NQR_line_MHz": 0.098}, "Be6": {"Vzz_1e21_V_per_m2": 0.116, "asymmetry": 0.39, "isotope": "9Be", "quadrupole_coupling_size_MHz": 0.148, "highest_NQR_line_MHz": 0.076}, "Be7": {"Vzz_1e21_V_per_m2": 1.26, "asymmetry": 0.09, "isotope": "9Be", "quadrupole_coupling_size_MHz": 1.61, "highest_NQR_line_MHz": 0.804}, "Be8": {"Vzz_1e21_V_per_m2": 1.26, "asymmetry": 0.1, "isotope": "9Be", "quadrupole_coupling_size_MHz": 1.61, "highest_NQR_line_MHz": 0.804}, "O1": {"Vzz_1e21_V_per_m2": -2.84, "asymmetry": 0.3, "isotope": "17O", "quadrupole_coupling_size_MHz": 1.76, "highest_NQR_line_MHz": 0.518}, "O2": {"Vzz_1e21_V_per_m2": 2.96, "asymmetry": 0.78, "isotope": "17O", "quadrupole_coupling_size_MHz": 1.83, "highest_NQR_line_MHz": 0.502}, "O3": {"Vzz_1e21_V_per_m2": -1.62, "asymmetry": 0.47, "isotope": "17O", "quadrupole_coupling_size_MHz": 1.0, "highest_NQR_line_MHz": 0.289}, "O4": {"Vzz_1e21_V_per_m2": -1.42, "asymmetry": 0.87, "isotope": "17O", "quadrupole_coupling_size_MHz": 0.881, "highest_NQR_line_MHz": 0.238}, "O5": {"Vzz_1e21_V_per_m2": -2.7, "asymmetry": 0.52, "isotope": "17O", "quadrupole_coupling_size_MHz": 1.67, "highest_NQR_line_MHz": 0.478}, "O6": {"Vzz_1e21_V_per_m2": -2.93, "asymmetry": 0.53, "isotope": "17O", "quadrupole_coupling_size_MHz": 1.81, "highest_NQR_line_MHz": 0.518}, "O7": {"Vzz_1e21_V_per_m2": 1.67, "asymmetry": 0.28, "isotope": "17O", "quadrupole_coupling_size_MHz": 1.03, "highest_NQR_line_MHz": 0.306}, "O8": {"Vzz_1e21_V_per_m2": 2.09, "asymmetry": 0.47, "isotope": "17O", "quadrupole_coupling_size_MHz": 1.3, "highest_NQR_line_MHz": 0.374}, "O9": {"Vzz_1e21_V_per_m2": -2.12, "asymmetry": 0.26, "isotope": "17O", "quadrupole_coupling_size_MHz": 1.31, "highest_NQR_line_MHz": 0.389}, "O10": {"Vzz_1e21_V_per_m2": -4.79, "asymmetry": 0.05, "isotope": "17O", "quadrupole_coupling_size_MHz": 2.97, "highest_NQR_line_MHz": 0.89}, "O11": {"Vzz_1e21_V_per_m2": 1.21, "asymmetry": 0.75, "isotope": "17O", "quadrupole_coupling_size_MHz": 0.752, "highest_NQR_line_MHz": 0.207}}}, "structure": {"cell": {"a": 6.422, "b": 9.436, "c": 10.577, "alpha": 64.39, "beta": 89.39, "gamma": 70.19}, "sites": [["Rb", "2i", 0.2474, 0.265, 0.438], ["Na", "2i", 0.0899, 0.8636, 0.644], ["Na", "2i", 0.1283, 0.3601, 0.1278], ["Na", "2i", 0.2467, 0.0551, 0.0178], ["Na", "2i", 0.2512, 0.5552, 0.5273], ["Na", "2i", 0.262, 0.7663, 0.9619], ["Be", "2i", 0.0393, 0.1569, 0.7159], ["Be", "2i", 0.095, 0.6556, 0.2014], ["Be", "2i", 0.2155, 0.3914, 0.8532], ["Be", "2i", 0.2759, 0.8876, 0.3496], ["Be", "2i", 0.3331, 0.2182, 0.7409], ["Be", "2i", 0.3865, 0.7146, 0.2276], ["Be", "2i", 0.4455, 0.5882, 0.7746], ["Be", "2i", 0.4942, 0.9073, 0.7544], ["O", "2i", 0.0168, 0.3524, 0.9276], ["O", "2i", 0.0689, 0.8556, 0.4135], ["O", "2i", 0.0705, 0.3473, 0.678], ["O", "2i", 0.1249, 0.8419, 0.1644], ["O", "2i", 0.2132, 0.5732, 0.7811], ["O", "2i", 0.2875, 0.065, 0.2884], ["O", "2i", 0.304, 0.0403, 0.78], ["O", "2i", 0.3621, 0.5392, 0.2558], ["O", "2i", 0.4341, 0.2353, 0.8762], ["O", "2i", 0.4687, 0.7415, 0.7812], ["O", "2i", 0.4842, 0.7315, 0.3614]], "relaxed_in": "r²SCAN", "starting_structure": "a measured one from the Crystallography Open Database"}, "ground_state": {"method": "r²SCAN", "program": "dft", "energy_above_hull_meV_per_atom": 0, "magnetic_order": "none"}, "notes_on_the_results": {"notes": ["Where the asymmetry is near 1, Vzz's sign and axis say little."]}, "run_times": {"this_property": ["r²SCAN single point with electric field gradients (50 atoms, 72 k-points): 22 s on 16 vCPUs (AMD EPYC)."]}}